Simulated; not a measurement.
{"formula": "Ba6MgZn", "space_group": "I4/mmm", "property": "Bader charges", "method": {"name": "r²SCAN, with Bader's analysis of the density", "program": "our DFT code", "known_error": "In our tests on over 100 crystals, our DFT code's and VASP's mean charges of an element differed by 0.01 e in the median, and by about 0.3 e at most, in perchlorates, where our DFT code's match a calculation with all the electrons."}, "notes": ["Sites are numbered by element in the order of the structure's list, and are given only where an element's atoms differ by 0.05 e or more.", "A Bader charge is not an oxidation state: in a salt it's usually smaller, and in an alloy it also counts how the atoms share the space.", "Our own script averages the atoms' charges, and gives any maximum of the density on a bond between two like atoms of a non-metal or metalloid to those atoms.", "Electrons between the atoms, as in an electride, count as an atom's unless the density has a maximum there.", "The remaining notes are on the crystal's structure and ground state.", "r²SCAN can give a metal moments that are too large, or that the real one lacks, and can choose the wrong order."], "caution": "The crystal's structure or ground state is in some doubt; see the notes after the results.", "values": {"mean_charges_e": {"Ba": 0.44, "Mg": -1.21, "Zn": -1.42}, "charges_of_unlike_sites_e": {"Ba1": -0.05, "Ba2": 0.68}, "mean_basin_volumes_Å3": {"Ba": 52.9, "Mg": 50.3, "Zn": 48.4}}, "structure": {"cell": {"a": 6.12, "c": 22.217}, "sites": [["Ba", "4e", 0, 0, 0.2457], ["Ba", "8g", 0, 0.5, 0.0898], ["Mg", "2a", 0, 0, 0], ["Zn", "2b", 0, 0, 0.5]], "relaxed_in": "r²SCAN", "starting_structure": "a calculated one from the Alexandria database"}, "ground_state": {"method": "r²SCAN", "program": "our DFT code", "energy_above_hull_meV_per_atom": 23, "magnetic_order": "antiferromagnetic", "kind_of_order_is_decided_in_this_method": false}, "notes_on_the_results": {"notes": ["The remaining notes are on the crystal's structure and ground state.", "The magnetic order is undecided, since the orders that were compared may have ended in different structures or states.", "In its magnetic order, a distortion strains the crystal by up to 0.6%, which is averaged out in the structure that is given."]}, "run_times": {"this_property": ["Our DFT code, r²SCAN single point with Bader charges (16 atoms, 128 k-points, spin-polarised): 18 min on 16 vCPUs (AMD EPYC).", "Our DFT code, r²SCAN single point with Bader charges (16 atoms, 128 k-points, spin-polarised): 19 min on 32 vCPUs (AMD EPYC).", "Our DFT code, r²SCAN single point with Bader charges, with its SCF unconverged (16 atoms, 128 k-points, spin-polarised): 24 min on 16 vCPUs (AMD EPYC).", "Together these used 21 vCPU-hours."]}}